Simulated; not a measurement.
{"title": "Later ligand exchange, on amorphous SiO₂ with 4.1 OH per nm²: first SiH₂(NEt₂)₂ binds at O–H and loses NEt₂ as HNEt₂; and in this step the grafted group loses NEt₂ as HNEt₂ to another O–H", "sort": "later ligand exchange", "process": "Steps of this sort occur in a precursor's half-cycle of atomic layer deposition. These molecules and this surface are one of many combinations that were calculated for comparison, and need not be a working process.", "equation": "O–H* + O–SiH₂(NEt₂)* → (O)₂SiH₂* + HNEt₂", "notation": "A star marks what is bound to the surface. The atoms before a grafted atom count the surface's hydrogens that its ligands have taken, and it may be bonded to more. NEt₂ is diethylamido.", "surface": "amorphous SiO₂ with 4.1 OH per nm², carrying the product of O–H* + SiH₂(NEt₂)₂ → O–SiH₂(NEt₂)* + HNEt₂. Its Si atom is bonded to one O of the face's own", "molecules": ["SiH₂(NEt₂)₂, bis(diethylamino)silane (BDEAS)", "HNEt₂, diethylamine"], "series": [{"series": "on several surfaces: first SiH₂(NEt₂)₂ binds at X–H and loses NEt₂ as HNEt₂; and in this step the grafted group loses NEt₂ as HNEt₂ to another X–H", "what_changes": "the surface", "here": "amorphous SiO₂ with 4.1 OH per nm²"}, {"series": "on amorphous SiO₂ with 4.1 OH per nm²: first SiH₂L₂ binds at O–H and loses L as HL; and in this step the grafted group loses L as HL to another O–H", "what_changes": "the ligand L", "here": "NEt₂"}, {"series": "on amorphous SiO₂ with 4.1 OH per nm²: SiH₂(NEt₂)₂ loses one NEt₂ after another, the first as it arrives from the gas", "what_changes": "the number of ligands already lost", "here": 1}], "method": {"slab": "The slab was cut from a glass that the learned potential PET-MAD-S 1.6 quenched from the melt, and that r²SCAN+rVV10 relaxed to zero stress. Its lower part is held, and the cut bonds there are capped with H or OH. That potential chose which silanols to condense, and annealed the top, and r²SCAN+rVV10 then chose among several forms. This is one patch of 1.5 nm² of one glass, whose sites differ from each other and from other patches'. It has strained small rings, and hollows about 5 Å deep. The first exchange was kept to silanols with another Si's within 3.2 Å, so that a second is in reach. For this record DFT relaxed all but the 34 held atoms of the slab's 118 (Si₃₀C₄H₂₃NO₆₀), in a periodic cell of 12.05 by 12.04 Å at 91° (1.45 nm²) that is 27.5 Å high.", "dft": "Plane-wave PAW DFT in our DFT code, with a cutoff of 540 eV (around which the plane waves fade out), the Γ point alone, Gaussian smearing of 0.01 eV and a dipole correction. Each gas is one molecule in a box, at the same cutoff. Structures were converged on r²SCAN+rVV10's own forces, to 0.03 eV/Å unless a doubt says otherwise, by our optimiser, in which a learned potential only chooses the next point. Each energy is then a single point with a search for lower electronic states, magnetic ones included. The values in HSE06-D3(BJ), rev-vdW-DF2, RPBE and ωB97M-V are such single points on r²SCAN+rVV10's structures, and not those methods' own minima or saddles. RPBE has no dispersion term, so can put a state that dispersion binds, as it does a large adsorbed molecule, far too high.", "search": "Paths were searched with the potential PET-MAD (PET-MAD-S 1.6, learned from r²SCAN without spin), with D3(BJ) added. From 4 choices of reacting atoms it relaxed 224 poses with the bonds half made, tried to climb from 32 of them to saddles, and drove the bonds from 20 other starts, and found 50 paths, repeats included. The choices were of these sorts: at an OH bonded to one Si, with that group's own hydrogen; at an OH bonded to one Si, whose proton is passed on by an OH bonded to one Si. A second learned potential made 190 further searches for saddles. The path that is given began as the second potential's proposal. 9 of the lowest paths were then tried in DFT. The record gives one that runs downhill from the gas if there is one, and otherwise the lowest, preferring those without side reactions. Each saddle has a negative curvature in DFT, and was followed down on both sides. A lower path, or another reaction altogether, may exist.", "clusters": "A value “on a cluster” is the slab's in ωB97M-V, plus the named method's less ωB97M-V's on C4H17NO2Si2, which is cut from each structure around the reacting atoms, with H on its 4 cut bonds. A gas is its own cluster. Those runs are our DFT code's, all-electron and scalar-relativistic, with the functionals in x2c-TZVPPall with added diffuse functions, and with no counterpoise correction. CCSD(T) is on restricted Hartree–Fock orbitals, with a frozen core and frozen natural orbitals, in x2c-TZVPPall, and MP2 adds the step to x2c-QZVPPall with diffuse functions, without extrapolating. Whatever the cluster leaves out, such as most of a molecule's binding by dispersion, stays the hybrid's. As a test of the cut, the change from r²SCAN+rVV10 to ωB97M-V in the barrier differs by 0.06 eV between cluster and slab, or 11% of that value.", "zero_point_terms": "They are harmonic, from the vibrations of 14 atoms at and around the reacting bonds, with all the others held. Each is for r²SCAN+rVV10's own states, and needn't suit a method whose value is between others. None is given for a value whose free molecule isn't wholly among those atoms.", "warnings": "The optimiser's points go through the program's interface for dynamics, which can warn of a trajectory's energy whenever the search jumps to an unrelated structure. A real change of electronic state at a given structure shows against its single point, and is then listed as a doubt."}, "known_errors": ["This sort of step missed our check against measurements. Against 4 measured apparent activation energies, of silanes with silica's OH and of water with Al–CH₃, with zero-point terms added, r²SCAN+rVV10 was off by 0.27 eV on average (31% of their mean size), and too low in 2. On the same structures the error was 0.26 eV (30%) in HSE06-D3(BJ), 0.28 eV (33%) in rev-vdW-DF2, 0.48 eV (56%) in RPBE. Of 5 differences over 0.3 eV between those cases, r²SCAN+rVV10 had the right sign in 3, and was off by 0.45 eV (55%) on average. One reference was measured in supercritical CO₂, and one is our slope through two measured rates. No barrier of a metal precursor, or on a nitride, was checked. As a rough test of energies, one molecule's ligand exchanges in r²SCAN+rVV10 released this share of a whole cycle's measured heat, which includes the film's condensation: 72% for Al₂O₃.", "In 97 random steps of this kind, searched with one potential, a second search with twice the tries found a path more than 0.1 eV lower, or one with no barrier, in 16, where barriers averaged 0.9 eV. Three slower ones hadn't ended, and neither search can find a mechanism that wasn't among its routes.", "On our structures, mostly of non-metals, VASP's single points repeated 133 of r²SCAN+rVV10's barriers to 0.008 eV on average (1% of their mean size), and 159 reaction energies to 0.012 eV (1%). A finer k-mesh moved such values by under 0.01 eV on average (under 1%), and by 0.17 eV at most.", "Energies are electronic ones, extrapolated to no smearing, with no zero-point, thermal or entropy terms and no spin–orbit coupling. They hold for this slab and coverage, and the slab's size wasn't varied for this case."], "doubts": ["Some of these results are doubtful; see the notes after them."], "reacting_bonds": {"site_and_mechanism": "at an OH bonded to one Si, with that group's own hydrogen", "bonds_to_form": ["H95–N106", "Si101–O94"], "bonds_to_break": ["O94–H95"], "bonds_free_to_break_or_stay": ["Si101–N106"]}, "outcome": "One saddle was found on the path. The path's largest rise is from the path's end to the products apart.", "values": [{"quantity": "barrier", "definition": "The energy of the saddle less that of the surface before the step. The path itself starts 0.08 eV above the latter, and no barrier between those two was calculated.", "eV": {"r²SCAN+rVV10": 0.5, "CCSD(T) on a cluster": 0.57, "HSE06-D3(BJ)": 0.61, "rev-vdW-DF2": 0.52, "RPBE": 0.53, "ωB97M-V": 0.54}, "agreement": "The slab's 4 methods with dispersion span 0.11 eV, or 22% of r²SCAN+rVV10's value.", "zero_point_term_to_add_eV": {"r²SCAN+rVV10": 0.02}}, {"quantity": "reverse barrier", "definition": "The energy of the saddle less that of the path's end.", "eV": {"r²SCAN+rVV10": 0.89, "CCSD(T) on a cluster": 0.95, "HSE06-D3(BJ)": 0.86, "rev-vdW-DF2": 0.74, "RPBE": 0.57, "ωB97M-V": 0.92}, "agreement": "The slab's 4 methods with dispersion span 0.18 eV, or 20% of r²SCAN+rVV10's value.", "zero_point_term_to_add_eV": {"r²SCAN+rVV10": -0.08}}, {"quantity": "largest rise", "definition": "Each method's own largest rise from one state to a later one, between the reactants and the products, among the states that it calculated. In r²SCAN+rVV10 it's from the path's end to the products apart.", "eV": {"r²SCAN+rVV10": 0.56, "CCSD(T) on a cluster": 0.59, "HSE06-D3(BJ)": 0.61, "rev-vdW-DF2": 0.52, "RPBE": 0.53, "ωB97M-V": 0.62}, "agreement": "The slab's 4 methods with dispersion span 0.10 eV, or 18% of r²SCAN+rVV10's value."}, {"quantity": "reaction energy", "definition": "The energy of the products apart less that of the surface before the step. It's negative where the step releases energy. The surface after was relaxed from this path's end, and may not be in its lowest form.", "eV": {"r²SCAN+rVV10": 0.17, "CCSD(T) on a cluster": 0.21, "HSE06-D3(BJ)": 0.33, "rev-vdW-DF2": 0.25, "RPBE": -0.74, "ωB97M-V": 0.24}, "agreement": "The slab's 4 methods with dispersion agree on the sign, and span 0.16 eV, or 94% of r²SCAN+rVV10's value. RPBE, without dispersion, has the opposite sign to r²SCAN+rVV10."}, {"quantity": "reaction energy to the lowest product found", "definition": "The same equation's energy, to the lowest product of a separate search over sites and conformers, which a learned potential proposed and DFT relaxed. No path to that product was calculated. This case's series take this value. Its route or site, before it relaxed: at an OH bonded to one Si, with that group's own hydrogen. In it O96 is bonded to Si72 and Si101; Si101 is bonded to H103, H102, O97 and O96.", "eV": {"r²SCAN+rVV10": 0.11, "HSE06-D3(BJ)": 0.2, "rev-vdW-DF2": 0.14, "RPBE": -1.01, "ωB97M-V": 0.18}, "agreement": "The slab's 4 methods with dispersion agree on the sign, and span 0.09 eV, or 82% of r²SCAN+rVV10's value. RPBE, without dispersion, has the opposite sign to r²SCAN+rVV10."}, {"quantity": "reaction energy before anything leaves", "definition": "The energy of the path's end less that of the surface before the step.", "eV": {"r²SCAN+rVV10": -0.39, "CCSD(T) on a cluster": -0.38, "HSE06-D3(BJ)": -0.25, "rev-vdW-DF2": -0.22, "RPBE": -0.04, "ωB97M-V": -0.38}, "agreement": "The slab's 4 methods with dispersion agree on the sign, and span 0.17 eV, or 44% of r²SCAN+rVV10's value. RPBE, without dispersion, has the same sign as r²SCAN+rVV10.", "zero_point_term_to_add_eV": {"r²SCAN+rVV10": 0.1}}, {"quantity": "desorption energy of what leaves", "definition": "The energy of the products apart less that of the path's end. It includes the surface's relaxation afterwards, and no barrier to it was searched for.", "eV": {"r²SCAN+rVV10": 0.56, "CCSD(T) on a cluster": 0.59, "HSE06-D3(BJ)": 0.58, "rev-vdW-DF2": 0.48, "RPBE": -0.7, "ωB97M-V": 0.62}, "agreement": "The slab's 4 methods with dispersion agree on the sign, and span 0.14 eV, or 25% of r²SCAN+rVV10's value. RPBE, without dispersion, has the opposite sign to r²SCAN+rVV10."}], "rate_constants": {"about": "log₁₀ of rates in s⁻¹ over one saddle at one site, by harmonic transition-state theory. Each takes its method's energies, and r²SCAN+rVV10's quantum vibrations of the atoms that the zero-point terms cover, with those under 50 cm⁻¹ raised to that. The spread is that of the methods with dispersion. It isn't the whole error, since tunnelling, other paths, anharmonic motion and the other atoms' entropy are left out. None is given where a barrier is too low for the theory, or from a molecule that the method binds by under 3kT. They haven't been checked against measurements, and aren't rates of growth or etching.", "tables": [{"of": "From the surface before the step over the saddle.", "rates": [{"celsius": 100, "log10_per_second": {"r²SCAN+rVV10": 5.5, "CCSD(T) on a cluster": 4.5, "HSE06-D3(BJ)": 3.9, "rev-vdW-DF2": 5.2, "RPBE": 5.0, "ωB97M-V": 4.9}, "spread_in_decades": 1.6}, {"celsius": 200, "log10_per_second": {"r²SCAN+rVV10": 7.0, "CCSD(T) on a cluster": 6.2, "HSE06-D3(BJ)": 5.7, "rev-vdW-DF2": 6.7, "RPBE": 6.6, "ωB97M-V": 6.5}, "spread_in_decades": 1.3}, {"celsius": 300, "log10_per_second": {"r²SCAN+rVV10": 7.9, "CCSD(T) on a cluster": 7.2, "HSE06-D3(BJ)": 6.9, "rev-vdW-DF2": 7.7, "RPBE": 7.6, "ωB97M-V": 7.5}, "spread_in_decades": 1.0}, {"celsius": 400, "log10_per_second": {"r²SCAN+rVV10": 8.5, "CCSD(T) on a cluster": 8.0, "HSE06-D3(BJ)": 7.7, "rev-vdW-DF2": 8.4, "RPBE": 8.2, "ωB97M-V": 8.2}, "spread_in_decades": 0.8}]}, {"of": "Backwards from the path's end over the saddle. The molecule can desorb instead, so this doesn't rank gases by how readily they react.", "rates": [{"celsius": 100, "log10_per_second": {"r²SCAN+rVV10": 1.9, "CCSD(T) on a cluster": 1.1, "HSE06-D3(BJ)": 2.3, "rev-vdW-DF2": 3.9, "RPBE": null, "ωB97M-V": 1.4}, "spread_in_decades": 2.8}, {"celsius": 200, "log10_per_second": {"r²SCAN+rVV10": 4.3, "CCSD(T) on a cluster": 3.7, "HSE06-D3(BJ)": 4.6, "rev-vdW-DF2": 5.9, "RPBE": null, "ωB97M-V": 3.9}, "spread_in_decades": 2.2}, {"celsius": 300, "log10_per_second": {"r²SCAN+rVV10": 5.8, "CCSD(T) on a cluster": 5.3, "HSE06-D3(BJ)": 6.1, "rev-vdW-DF2": 7.2, "RPBE": null, "ωB97M-V": 5.5}, "spread_in_decades": 1.9}, {"celsius": 400, "log10_per_second": {"r²SCAN+rVV10": 6.9, "CCSD(T) on a cluster": 6.5, "HSE06-D3(BJ)": 7.2, "rev-vdW-DF2": 8.1, "RPBE": null, "ωB97M-V": 6.7}, "spread_in_decades": 1.6}]}]}, "states": {"about": "All of these are r²SCAN+rVV10's, unless a key names another method. An atom's number is its place in the cell, and a bonded neighbour is any atom within about 1.3 times the sum of the covalent radii, which at a saddle can be a mere contact. Energies count from the surface before the step, with any arriving gas far away. An imaginary wavenumber is from DFT's curvature along a direction that the optimiser's model gave, so its size is a lower limit. Stiff vibrations are the harmonic ones above 1300 cm⁻¹, of the atoms around the reacting bonds alone. A slab's gap and edges are those of the whole thin slab at its k-points, surface states and underside included, so they aren't the material's own. Where a molecule has no bound empty level, its LUMO is a state of its box. The dipole is the whole cell's, and is positive where its positive end is on top.", "in_order": [{"state": "the surface before the step", "is": "a minimum", "energy_eV": 0.0, "lengths_Å": {"H95–N106": 5.33, "Si101–O94": 4.69, "O94–H95": 0.97, "Si101–N106": 1.69}, "bonded_neighbours_Å": {"O94": "H95 0.97, Si72 1.61", "H95": "O94 0.97", "Si101": "H103 1.48, H102 1.48, N106 1.69, O97 1.69", "N106": "C105 1.47, C107 1.47, Si101 1.69"}, "bader_charges_e": {"O94": -1.47, "H95": 0.64, "Si101": 3.04, "N106": -1.57}, "gap_eV": {"r²SCAN+rVV10": 3.85, "HSE06-D3(BJ)": 4.74}, "band_edges_from_the_vacuum_eV": {"r²SCAN+rVV10": {"highest_filled": -5.75, "lowest_empty": -1.89}, "HSE06-D3(BJ)": {"highest_filled": -6.39, "lowest_empty": -1.65}}, "dipole_e_Å": -0.49}, {"state": "the path's start", "is": "a minimum", "energy_eV": 0.08, "lengths_Å": {"H95–N106": 1.74, "Si101–O94": 3.29, "O94–H95": 1.0, "Si101–N106": 1.73}}, {"state": "the saddle", "is": "a saddle", "energy_eV": 0.5, "lengths_Å": {"H95–N106": 1.07, "Si101–O94": 2.52, "O94–H95": 1.54, "Si101–N106": 1.84}, "angles_deg": {"O94–H95–N106": 139, "Si101–N106–H95": 94, "H95–O94–Si101": 60, "N106–Si101–O94": 66}, "imaginary_wavenumber_per_cm": 130, "bonded_neighbours_Å": {"O94": "Si72 1.56", "H95": "N106 1.07", "Si101": "H103 1.46, H102 1.49, O97 1.61, N106 1.84", "N106": "H95 1.07, C107 1.49, C105 1.50, Si101 1.84"}, "bader_charges_e": {"O94": -1.59, "H95": 0.54, "Si101": 3.05, "N106": -1.41}, "gap_eV": {"r²SCAN+rVV10": 4.98, "HSE06-D3(BJ)": 6.02}, "dipole_e_Å": -0.23}, {"state": "the path's end", "is": "a minimum", "energy_eV": -0.39, "lengths_Å": {"H95–N106": 1.02, "Si101–O94": 1.67, "O94–H95": 2.69, "Si101–N106": 2.14}, "bonded_neighbours_Å": {"O94": "Si72 1.59, Si101 1.67", "H95": "N106 1.02", "Si101": "H103 1.48, H102 1.48, O94 1.67, O97 1.72, N106 2.14", "N106": "H95 1.02, C107 1.48, C105 1.49, Si101 2.14"}, "bader_charges_e": {"O94": -1.68, "H95": 0.37, "Si101": 3.1, "N106": -1.14}, "gap_eV": {"r²SCAN+rVV10": 5.07, "HSE06-D3(BJ)": 5.96}, "dipole_e_Å": -0.31}, {"state": "the surface after the step", "is": "a minimum", "lengths_Å": {"Si101–O94": 1.64}, "stiff_vibrations_per_cm": [2256, 2282], "bonded_neighbours_Å": {"O94": "Si72 1.60, Si101 1.64", "Si101": "H103 1.47, H102 1.48, O94 1.64, O97 1.64"}, "bader_charges_e": {"O94": -1.68, "Si101": 3.1}, "gap_eV": {"r²SCAN+rVV10": 6.16, "HSE06-D3(BJ)": 7.07}, "band_edges_from_the_vacuum_eV": {"r²SCAN+rVV10": {"highest_filled": -8.14, "lowest_empty": -1.98}, "HSE06-D3(BJ)": {"highest_filled": -8.85, "lowest_empty": -1.78}}, "dipole_e_Å": -0.6}, {"state": "the leaving gas", "is": "a molecule of C₄H₁₁N", "lengths_Å": {"H95–N106": 1.02}, "bonded_neighbours_Å": {"H95": "N106 1.02", "N106": "H95 1.02, C107 1.45, C105 1.46"}, "bader_charges_e": {"H95": 0.33, "N106": -1.04}, "homo_lumo_gap_eV": {"r²SCAN+rVV10": 5.15, "HSE06-D3(BJ)": 5.58}}]}, "structures": {"about": "Positions in Å of the reacting groups and the atoms that hold them, with the vacuum along +z. The slab is periodic in its plane, so two bonded atoms may be printed a cell apart. The minima and saddles are r²SCAN+rVV10's.", "the path's start": "Si72 8.51 5.79 14.56; O94 7.39 6.03 15.67; H95 6.56 5.48 15.76; O97 7.17 2.86 16.15; Si101 6.05 3.44 17.19; H102 5.21 2.29 17.62; H103 6.74 4.07 18.33; C104 2.87 3.80 15.73; C105 4.26 4.22 15.28; N106 5.15 4.68 16.38; C107 4.61 5.79 17.19; C108 4.29 7.02 16.36; H109 2.93 3.06 16.54; H110 2.28 4.64 16.09; H111 2.33 3.35 14.90; H112 4.76 3.38 14.79; H113 4.20 5.01 14.53; H114 3.72 5.48 17.74; H115 5.37 6.04 17.93; H116 3.49 6.83 15.64; H117 5.17 7.38 15.81; H118 3.95 7.83 17.01", "the saddle": "Si72 8.47 5.72 14.61; O94 7.33 5.74 15.67; H95 5.80 5.66 15.87; O97 7.17 2.93 16.10; Si101 6.35 3.91 17.08; H102 5.48 3.01 17.89; H103 7.14 4.73 18.00; C104 3.43 3.24 15.46; C105 4.36 4.37 15.10; N106 5.08 4.97 16.27; C107 4.21 5.61 17.30; C108 3.29 6.67 16.72; H109 3.95 2.42 15.96; H110 2.61 3.57 16.10; H111 2.99 2.84 14.55; H112 5.14 4.05 14.41; H113 3.82 5.18 14.61; H114 3.64 4.83 17.80; H115 4.89 6.06 18.03; H116 2.51 6.23 16.11; H117 3.85 7.40 16.13; H118 2.81 7.21 17.54", "the path's end": "Si72 8.59 5.59 14.53; O94 7.45 5.41 15.63; H95 5.73 6.67 17.26; O97 7.50 2.91 16.13; Si101 6.55 4.30 16.50; H102 5.29 3.67 16.04; H103 6.80 4.39 17.95; C104 4.40 5.53 14.42; C105 4.85 6.57 15.43; N106 5.22 5.96 16.74; C107 4.07 5.53 17.56; C108 2.97 6.57 17.75; H109 5.21 4.87 14.12; H110 3.58 4.92 14.80; H111 4.05 6.05 13.53; H112 5.74 7.09 15.07; H113 4.07 7.32 15.58; H114 3.66 4.63 17.10; H115 4.48 5.24 18.53; H116 2.39 6.72 16.83; H117 3.37 7.53 18.07; H118 2.27 6.22 18.51"}, "notes_on_the_results": {"doubts": ["The step draws O97 and O94, which are to hold Si101, from 4.5 to 2.7 Å apart. Its energies include any strain of that, and may be far lower at a closer pair."]}, "run_times": ["search for the lowest product with the learned potential PET-MAD and D3(BJ), 2 runs (118 to 134 atoms): 728 to 967 s each on 16 vCPUs (AMD EPYC).", "first guesses at the step's saddles with the learned potential PET-MAD and D3(BJ), 2 runs (118 to 134 atoms): 635 to 744 s each on 16 vCPUs (AMD EPYC).", "relaxations with a learned potential, and not DFT, 2 runs (102 to 118 atoms): 19 to 75 s each on one shared H100.", "checks of the proposed structures with the learned potential PET-MAD and D3(BJ), 3 runs (118 to 134 atoms): 117 to 363 s each on 8 vCPUs (AMD EPYC).", "r²SCAN+rVV10 relaxation in our DFT code, with the learned potential PET-MAD choosing the steps, 11 runs (101 to 118 atoms): 42 to 104 s each on 16 vCPUs (AMD EPYC).", "r²SCAN+rVV10 single point in our DFT code, with a search for lower electronic states, 14 runs (101 to 118 atoms): 40 to 87 s each on 16 vCPUs (AMD EPYC).", "r²SCAN+rVV10 relaxation of a molecule in our DFT code, with the learned potential PET-MAD choosing the steps (33 atoms): 34 s on 16 vCPUs (AMD EPYC).", "r²SCAN+rVV10 single point of a molecule in our DFT code, with a search for lower electronic states (33 atoms): 33 s on 16 vCPUs (AMD EPYC).", "search for the step's paths with the learned potential PET-MAD and D3(BJ) (118 atoms): 4,700 s on 16 vCPUs (AMD EPYC).", "searches for saddles and their ends with a learned potential, and not DFT, 3 runs (118 atoms): 16 to 203 s each on one shared H100.", "turning groups about their bonds, with no energies: 2 s on 4 vCPUs (AMD EPYC).", "r²SCAN+rVV10 search for saddles and their ends in our DFT code, with the learned potential PET-MAD choosing the steps, 2 runs (118 atoms): 568 to 1,449 s each on 16 vCPUs (AMD EPYC).", "r²SCAN+rVV10 relaxation of a molecule in our DFT code, with the learned potential PET-MAD choosing the steps, 2 runs (16 atoms): 21 to 36 s each on 8 vCPUs (AMD EPYC, Intel Xeon).", "r²SCAN+rVV10 single point of a molecule in our DFT code, with a search for lower electronic states, 2 runs (16 atoms): 25 to 36 s each on 8 vCPUs (AMD EPYC, Intel Xeon).", "rev-vdW-DF2 single point in our DFT code, with a search for lower electronic states, 2 runs (102 to 118 atoms): 36 to 57 s each on 16 vCPUs (AMD EPYC).", "RPBE single point in our DFT code, with a search for lower electronic states, 2 runs (102 to 118 atoms): 35 to 50 s each on 16 vCPUs (AMD EPYC).", "HSE06-D3(BJ) single point in our DFT code, with a search for lower electronic states, 2 runs (102 to 118 atoms): 16 s each on one H200.", "ωB97M-V single point in our DFT code, with a search for lower electronic states, 2 runs (102 to 118 atoms): 23 to 25 s each on one H200.", "rev-vdW-DF2 single point of a molecule in our DFT code, with a search for lower electronic states (16 atoms): 31 s on 8 vCPUs (Intel Xeon).", "RPBE single point of a molecule in our DFT code, with a search for lower electronic states (16 atoms): 18 s on 8 vCPUs (Intel Xeon).", "HSE06-D3(BJ) single point of a molecule in our DFT code, with a search for lower electronic states (16 atoms): 44 s on 8 vCPUs (Intel Xeon).", "ωB97M-V single point of a molecule in our DFT code, with a search for lower electronic states (16 atoms): 128 s on 8 vCPUs (Intel Xeon).", "rev-vdW-DF2 single points on 3 structures in our DFT code, with a search for lower electronic states (118 atoms): 163 s on 16 vCPUs (AMD EPYC).", "RPBE single points on 3 structures in our DFT code, with a search for lower electronic states (118 atoms): 105 s on 16 vCPUs (AMD EPYC).", "HSE06-D3(BJ) single points on 3 structures in our DFT code, with a search for lower electronic states (118 atoms): 37 s on one H200.", "ωB97M-V single points on 3 structures in our DFT code, with a search for lower electronic states (118 atoms): 90 s on one H200.", "r²SCAN+rVV10 force constants by finite differences in our DFT code, 4 runs (102 to 118 atoms): 372 to 923 s each on 16 vCPUs (AMD EPYC).", "r²SCAN+rVV10 force constants by finite differences in our DFT code (16 atoms): 293 s on 8 vCPUs (Intel Xeon).", "single points of a molecule or a capped cluster in HSE06-D3(BJ), ωB97M-V, r²SCAN+rVV10, in a triple-zeta basis, in our DFT code, 5 runs (10 to 26 atoms): 9 to 37 s each on 8 vCPUs (Intel Xeon).", "CCSD(T) of a molecule or a capped cluster in a triple-zeta basis, with MP2 in a quadruple-zeta one, in our DFT code, 3 runs (26 atoms): 251 to 261 s each on 16 vCPUs (AMD EPYC).", "CCSD(T) of a molecule or a capped cluster in a triple-zeta basis, with MP2 in a quadruple-zeta one, in our DFT code, 2 runs (10 to 16 atoms): 40 to 67 s each on 8 vCPUs (Intel Xeon)."]}